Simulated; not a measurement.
{"step": "RuO(Me-amd)* → Ru(Me-amd)* + O*", "abbreviations": {"Me-amd": "N,N'-dimethylacetamidinate, C4H9N2"}, "face": "Ru(10-15)", "about": "Part of a network of reactions for the thermal atomic layer deposition of Ru on itself. The slab was cut from the crystal at rev-vdW-DF2's lattice (a = 2.711, c = 4.276 Å), and is 7.2 Å thick, with its lowest 50% of atoms held. It has narrow (0001) terraces, between steps of both close-packed sorts. In rev-vdW-DF2's tests of this slab with Cl, CO and an adatom, a finer k-mesh than the energies' moved an energy of adsorption by up to 0.01 eV (0.6%), a wider cell (where the site was the same) by 0.01 eV (0.6%), and more held layers by 0.13 eV (7.0%), where the percentages are of those energies' mean size.", "method": "Plane-wave PAW DFT in our DFT code. rev-vdW-DF2 made the structures and vibrations, from starts that learned potentials proposed, and r²SCAN+rVV10, optB88-vdW and RPBE are single points on those structures. optB88-vdW is close kin to rev-vdW-DF2, so their agreement shows little, and RPBE has no dispersion, so it binds large fragments too weakly. A star marks what is adsorbed. Each fragment is alone in its cell on a clean face, where a film that grows is crowded and rough. Energies are electronic, with no zero-point energy unless they say so. The slab is Ru80, with its lowest 40 atoms held, in a cell of 1.35 nm² by 25 Å, with a dipole correction. Its k-mesh is 2×2 shifted for structures and 3×3 for energies, which are extrapolated from a Gaussian smearing of 0.2 eV. Each energy had a search for lower electronic states. rev-vdW-DF2's also tested for a magnet, and the other methods have spin only where it found one. Wavenumbers are with the slab held still, so by the reduced mass the stretch of a bond to one of its atoms is too low, by up to about half where that atom is much the lighter. Reactants and products are each at their lowest found, and apart, from runs that aren't among those timed here. Atoms count as bonded within 1.22 times the sum of their covalent radii plus 0.1 Å, and hollows of different stacking aren't told apart.", "search": "The learned potential PET-MAD began 18 scans and 40 guesses with the bonds half made, and refined the lowest, which it also tried at 24 other places. Another learned potential climbed from 32 copies of the lowest tops. DFT tried 4 of the lowest paths, and a lower one may exist. Moves between sites and conformers are taken to be faster than the step. One calculator jumped between all these structures, which is the likely cause of any warning on its trajectory's energy.", "known_errors": ["Against 15 barriers of small molecules on Ru, Rh, Ir and NiAl, derived from measurements (three are those of functionals that match molecular beams, one of them RPBE), the mean absolute error was 0.41 eV (46% of the mean size) in rev-vdW-DF2, 0.50 (55%) in r²SCAN+rVV10, 0.35 (39%) in optB88-vdW and 0.16 (18%) in RPBE. On average rev-vdW-DF2 put the 7 from the gas 0.56 eV (77%) too low, the 5 splittings on the surface 0.29 eV (31%) too low and the 3 recombinations 0.28 eV (22%) too high. In rev-vdW-DF2, 29 differences between them of over 0.2 eV (0.87 on average) were 58% off, and 86% had the right sign. So rev-vdW-DF2 missed our pass mark (0.2 eV and 25%, with differences under 50% off and 85% right in sign). RPBE met it. Trends between faces are barely tested. No measured case had a halogen, a precursor or a large ligand, or was on Mo or a silicide.", "In all 26 whole reactions that were checked against tabulated enthalpies (of metal halides, carbonyls and RuO₄), all four methods put the way from the gaseous precursor to the film too far uphill, by a mean 1.6 to 1.9 eV a molecule (47% to 57% of the mean size). Their spread doesn't show this error, and how it's shared among the steps is unknown.", "A random 162 steps were searched again on PET-MAD alone, about three times as hard and from another seed. In rev-vdW-DF2 its top was over 0.1 eV lower (about 14% of a typical barrier) in 24, and that much higher in 11. Only 10 of the lower ones were converged saddles that lead to the products, and those were at most 0.5 eV lower.", "As a test of the program alone, VASP made r²SCAN+rVV10 single points on the same structures for 1099 steps of smaller fragments without spin. Its barriers differed from our DFT code's by a mean 0.004 eV (0.6% of their mean size), and by at most 0.03."], "outcome": "The top is a saddle that was converged on DFT's forces, with a negative curvature along its mode. DFT relaxations from its two sides gave the structures before and after it. Those could stop at 0.05 eV/Å, so either may be a shelf and no true minimum.", "top_above_the_reactants_eV": {"rev-vdW-DF2": 0.59, "r²SCAN+rVV10": 0.56, "optB88-vdW": 0.61, "RPBE": 0.56, "range": "0.05 eV, 9% of their mean size (0.05 eV without RPBE)"}, "reaction_energy_eV": {"rev-vdW-DF2": -0.2, "r²SCAN+rVV10": -0.28, "optB88-vdW": -0.25, "RPBE": -0.66, "range": "0.46 eV, 132% of their mean size (0.08 eV without RPBE)", "signs": "agree"}, "rates": {"about": "By transition-state theory, at kT/h over the highest in free energy of the top and the two sides, with no tunnelling, diffusion or count of equivalent paths. Where two fragments meet, a constant is per site, and is to be multiplied by both coverages. The adsorbate's atoms vibrate harmonically on a rigid slab, with imaginary modes and those under 50 cm⁻¹ raised to that, which understates the entropy of what is loosely bound.", "°C": [200, 300, 400], "forward": {"rev-vdW-DF2_zero_point_change_to_the_top_eV": -0.03, "rev-vdW-DF2_prefactor_over_the_top_at_300_°C_per_s": "6.3e+12", "log10_rate_constant_per_s": {"rev-vdW-DF2": [6.7, 7.8, 8.6], "r²SCAN+rVV10": [7.1, 8.1, 8.8], "optB88-vdW": [6.6, 7.7, 8.5], "RPBE": [7.1, 8.1, 8.8], "range": [0.5, 0.4, 0.3], "range_without_RPBE": [0.5, 0.4, 0.3]}}, "backward": {"rev-vdW-DF2_zero_point_change_to_the_top_eV": -0.03, "rev-vdW-DF2_prefactor_over_the_top_at_300_°C_per_s": "3.4e+11", "log10_rate_constant_per_s": {"rev-vdW-DF2": [3.5, 4.9, 5.9], "r²SCAN+rVV10": [3.0, 4.5, 5.5], "optB88-vdW": [2.7, 4.3, 5.4], "RPBE": [-1.0, 1.2, 2.7], "range": [4.5, 3.7, 3.2], "range_without_RPBE": [0.8, 0.6, 0.5]}}}, "in_rev-vdW-DF2": {"apart": {"RuO(Me-amd)*": "Ru to 5 Ru; N to 2 Ru; C to 1 Ru; N to 1 Ru; O to 2 Ru", "Ru(Me-amd)*": "Ru to 5 Ru; N to 1 Ru (×2)", "O*": "O to 2 Ru"}, "along_the_path": {"before": {"eV_against_the_top_on_the_structures_mesh": -0.6, "parting_Ru1–O17_Å": 1.96, "bonded": "Ru to 5 Ru; N to 2 Ru; C to 1 Ru; N to 1 Ru; O to 2 Ru"}, "top": {"eV_against_the_top_on_the_structures_mesh": 0.0, "parting_Ru1–O17_Å": 3.12, "bonded": "Ru to 5 Ru; N to 2 Ru; C to 1 Ru; N to 1 Ru; O to 2 Ru"}, "after": {"eV_against_the_top_on_the_structures_mesh": -0.14, "parting_Ru1–O17_Å": 3.56, "bonded": "Ru to 5 Ru; N to 2 Ru; C to 1 Ru; N to 1 Ru; O to 3 Ru"}}, "at_the_top": {"bonds_to_the_slab_Å": {"Ru1–Ru(s)": [2.33, 2.48, 2.65, 2.65, 3.09], "N6–Ru(s)": [2.08, 2.17], "C7–Ru(s)": [2.13], "N12–Ru(s)": [2.11], "O17–Ru(s)": [1.94, 1.95]}, "own_bonds_Å": {"C2–N6": 1.47, "N6–C7": 1.41, "C7–C8": 1.51, "Ru1–N12": 2.06, "C7–N12": 1.46, "N12–C13": 1.48}, "bader_charge_e": -1.25, "bader_charges_e": {"Ru1": 0.22, "C2": 0.32, "N6": -1.02, "C7": 0.55, "C8": 0.02, "N12": -0.95, "C13": 0.29, "O17": -0.85}, "work_function_eV": {"clean": 4.87, "with_it": 4.23}, "d_band_centre_of_the_bonded_atoms_when_clean_eV": -1.44, "largest_move_of_a_slab_atom_Å": 0.2, "wavenumbers_cm-1": "140i 101 112 127 135 153 159 174 198 201 215 231 265 303 315 354 372 376 519 545 556 630 744 882 992 1008 1034 1071 1077 1093 1125 1163 1248 1347 1370 1392 1408 1413 1419 1422 1428 1441 2895 2910 2916 2961 2982 2987 2989 3019 3025", "structure_Å": "Ru1 0.00 0.00 0.59; C2 -4.48 -2.41 2.50; H3 -4.97 -1.46 2.75; H4 -4.08 -2.87 3.43; H5 -5.23 -3.09 2.07; N6 -3.39 -2.24 1.53; C7 -2.42 -1.24 1.72; C8 -2.50 -0.33 2.92; H9 -1.75 0.47 2.82; H10 -3.48 0.15 3.00; H11 -2.31 -0.87 3.86; N12 -1.07 -1.62 1.31; C13 -0.41 -2.56 2.23; H14 -0.26 -2.09 3.22; H15 0.57 -2.85 1.82; H16 -1.03 -3.46 2.35; O17 3.04 -0.13 1.30; Ru(s) 0.96 -0.34 -1.68; Ru(s) -1.59 0.94 -0.83; Ru(s) -1.17 -1.96 -0.77; Ru(s) 2.30 1.20 0.08; Ru(s) 2.61 -1.56 0.06; Ru(s) -3.48 -0.79 -0.08; Ru(s) -3.22 -3.49 -0.12"}}, "run_times": ["a search for a fragment's poses with the learned potential PET-MAD (97 atoms): 875 s on 16 vCPUs (AMD EPYC).", "a search for a step's saddles with the learned potential PET-MAD (97 atoms): 935 s on 16 vCPUs (Intel Xeon).", "rev-vdW-DF2 search for a saddle and its ends in our DFT code, with the learned potential PET-MAD choosing the steps, 2 runs (97 atoms): 1,194 to 2,139 s each on 16 vCPUs (Intel Xeon).", "rev-vdW-DF2 relaxation of a slab in our DFT code (80 atoms): 45 s on 16 vCPUs (AMD EPYC).", "rev-vdW-DF2 single point on a slab in our DFT code, with a search for lower electronic states, 3 runs (80 to 97 atoms): 31 to 1,956 s each on 16 vCPUs (AMD EPYC, Intel Xeon).", "r²SCAN+rVV10 single point on a slab in our DFT code, with a search for lower electronic states, 2 runs (80 to 97 atoms): 170 to 229 s each on 16 vCPUs (AMD EPYC).", "optB88-vdW single point on a slab in our DFT code, with a search for lower electronic states, 2 runs (80 to 97 atoms): 45 to 102 s each on 16 vCPUs (AMD EPYC).", "RPBE single point on a slab in our DFT code, with a search for lower electronic states, 2 runs (80 to 97 atoms): 39 to 62 s each on 16 vCPUs (AMD EPYC).", "searches for saddles and their ends with a learned potential, and not DFT (97 atoms): 12 s on one shared H100.", "rev-vdW-DF2 force constants of an adsorbate by finite differences in our DFT code, 3 runs (97 atoms): 1,109 to 2,049 s each on 16 vCPUs (AMD EPYC, Intel Xeon)."]}